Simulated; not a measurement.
{"formula": "Ag2MgMnCl6", "space_group": "R3", "property": "refractive index and optical absorption", "method": {"name": "r²SCAN+U by independent particles, moved to HSE06's gap, without excitons, local fields, phonons or spin–orbit coupling", "program": "dft", "known_error": "We have no test on magnets, and in our tests on 54 other crystals with direct gaps over 1.2 eV, it missed the refractive index measured below the gap by 3% on average."}, "notes": ["In a magnet one shift for all transitions is crude, and those within an ion's own shell, which colour many such crystals, are missing.", "The onsets share the error of HSE06's gap. We have no test on such salts of divalent manganese, and in our tests on ten ionic halides without moments, to which it gave 4 to 6 eV, HSE06 was 1.1 to 2.6 eV narrower than the measured band gap.", "The remaining notes are on the crystal's structure and ground state.", "In our tests on five chlorides and bromides, the gap in r²SCAN with a U was up to 1.5 eV too narrow.", "r²SCAN+U can choose the wrong magnetic order, or give one to a crystal that really has none."], "values": {"refractive_index_at_long_wavelengths": 1.86, "electronic_permittivity": 3.44, "refractive_index_at_589_nm": 1.89, "refractive_index_at_589_nm_by_polarisation": {"across c": 1.9, "along c": 1.86}, "birefringence_at_long_wavelengths": 0.038, "birefringence_at_589_nm": 0.041, "abbe_number": 38, "onset_of_direct_absorption_at_1_per_μm_eV": 4.93, "onset_above_band_gap_eV": 0.54, "onset_of_direct_absorption_at_10_per_μm_eV": 5.39, "direct_absorption_at_589_nm_per_μm": 0, "efficiency_of_an_ideal_solar_cell_0.5_μm_thick_by_direct_absorption_percent": 0.0}, "structure": {"cell": {"a": 6.648, "c": 17.331}, "sites": [["Ag", "3a", 0, 0, 0], ["Ag", "3a", 0, 0, 0.4983], ["Mg", "3a", 0, 0, 0.7158], ["Mn", "3a", 0, 0, 0.2164], ["Cl", "9b", 0.0479, 0.3369, 0.7943], ["Cl", "9b", 0.0503, 0.7074, 0.2951]], "relaxed_in": "r²SCAN+U (U = 1.7 eV on Mn)", "starting_structure": "a calculated one from the Alexandria database"}, "ground_state": {"method": "r²SCAN+U", "program": "dft", "energy_above_hull_meV_per_atom": 26, "magnetic_order": "antiferromagnetic"}, "notes_on_the_results": {"notes": ["Every transition is moved up by 0.91 eV, which makes the least direct gap 4.39 eV, as in HSE06. That is also its band gap.", "The transition across r²SCAN+U's least direct gap is forbidden or nearly so: its Kane energy 2|p|²/m is under 0.01 eV. The first transition at that point whose mean Kane energy is 1 eV or more lies 0.74 eV higher.", "Direct absorption that is under 1 per μm, but can still matter in a thick piece, begins at the least direct gap of 4.39 eV.", "Some polarisation reaches 1 per μm at 4.85 eV, and at 5.12 eV all of them do, a spread of 0.27 eV. By axis, it is first reached at 4.86 eV across c and 5.12 eV along c.", "Up to 11 eV, the mean ε₂, smoothed by 0.1 eV, has a peak of 5.0 at 9.6 eV."]}, "run_times": {"this_property": ["HSE06 single point with band energies (20 atoms, 12 k-points, bands at 6 k-points, spin-polarised): 2.5 min on 16 vCPUs (Intel Xeon).", "r²SCAN+U single point with independent-particle optics (20 atoms, 108 k-points, 198 bands, k·p interpolation between the k-points, spin-polarised): 5.3 min on 16 vCPUs (Intel Xeon).", "r²SCAN+U single point with independent-particle optics (20 atoms, 108 k-points, 1 k-point for the optics, 48 empty bands, spin-polarised): 2.4 min on 16 vCPUs (Intel Xeon).", "Together these used 2.7 vCPU-hours."]}}